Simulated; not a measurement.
{"defect": "a vacancy of O", "passivant": "2 F", "place": "1.5 Å into the amorphous Si₄O₅N₂ from interface 1, Si(001) under Si₄O₅N₂", "stack": "Si₄O₅N₂ on Si(001)", "series": ["the passivants of one O vacancy (at O231, a vacancy of O) in a stack of Si₄O₅N₂ on Si(001), by the passivant", "2 F at the O vacancy of amorphous Si₄O₅N₂ in a stack of Si₄O₅N₂ on Si(001), by its depth at interface 1, Si(001) under Si₄O₅N₂"], "model": "The clean cell has 236 atoms and is 11.5 × 11.5 Å in the plane. It repeats 18 Å of Si and 11 Å of amorphous Si₄O₅N₂, with no vacuum. In the plane the Si has r²SCAN's lattice constant (a = 5.444 Å). The film is one small, fully bonded network of about 2.4 g/cm³, which stands in for the glass. The channel's atoms with one, two and three bonds to O or N number 4, 4 and 1 at interface 1, and 4, 5 and 3 at interface 2. The cell is one of 48 networks that were annealed by switching bonds under a model of springs, with six H atoms on chosen sorts of site. The learned potential PET-MAD relaxed the lowest, and r²SCAN chose among eight for a low energy, a clean gap, a small field in the channel and a usual density. The cell was aged until 47 anneals and pushes with PET-MAD proposed nothing that r²SCAN put 0.01 eV lower. r²SCAN then relaxed its atoms and its period. A real interface has many local structures, and this is only one.", "method": "Plane-wave PAW DFT in our DFT code, with waves that fade out about a cutoff of 510 eV and end at 561, the one k-point (¼, ¼, ¼) and 0.01 eV of Gaussian smearing. The meta-GGA r²SCAN and the screened hybrid HSE06 each relaxed all the atoms, at a fixed lattice. The learned potential PET-MAD, which knows no charge, relaxed 48 starts of the bare defect and 54 with the passivant, and proposed their forms. Rough neutral single points, and then the relaxed states' orbitals, suggested which charges could be stable with the Fermi level between about -1.6 and 2.7 eV on HSE06's scale below. No charge past ±4 was tried, nor past ±2 in a cell that differs from the clean one only by an O atom or an added H. r²SCAN relaxed the likeliest forms, and any that were built by rule, with the charge +2 or 0 when bare and 0 with the passivant. In each charge that the bare defect or the passivated one held, it also relaxed any new form among the lowest two that another learned potential found from those forms and 32 or more distortions. For the bare and the passivated defect that search had two rounds, whose starts and forms are counted together, repeats included. The second had more and other distortions, and handed up to twice as many forms to r²SCAN. HSE06 relaxed the lowest of them, and further starts. Each charge's lowest state was then solved again with a free spin and a search for lower electronic states. A charge counts only if it stays at the defect, and its periodic images are removed by this study's own solution of Komsa and Pasquarello's model for layered dielectrics. The single points are only of the charges that HSE06 holds. So small a cell can't show a shallow level. A layer's band edges are calculated apart, in the same functional on a k-mesh, and lined up by the potential at its inner atoms. They are the bulk material's, and lack a thin layer's confinement, though a monolayer's are those of the lone sheet. A crystal's have r²SCAN's shift from spin–orbit coupling, which nothing else has, and a glass's lie in the tails of its bands. No energy has vibrations or temperature.", "known_errors": "Against 10 measured activation energies of H₂'s reaction with dangling bonds and of the H's loss, with zero-point terms, HSE06 was 0.35 eV off on average (16% of their size). That missed our marks, but beat predicting no change between like cases. The others' mean misses were: HISS 0.36 eV (17%), r²SCAN 0.39 eV (18%). At the Si and Ge of a channel, its barriers counted from H₂ in the gas were on average 0.33 eV too low (21%), and its energies to free an H atom 0.48 eV too high (18%). Some of the measured barriers count from H₂ dissolved in the oxide, which could move that first error by 0.1 eV (6%) either way. Those are all in Si, SiGe, SiC or SiO₂, and no other material's, passivant's or step's energy was checked. r²SCAN's anharmonic X–H stretches were on average 2.6% from 12 measured ones, some of them on free surfaces. That failed our check, as it did no better between like cases than predicting no change. Against 10 measured levels of dangling bonds at Si and SiC under SiO₂, HSE06 was 0.58 eV off on average (28% of the gap). That failed our check, as it did no better between like cases than predicting no change. On Si its +1/0 levels were on average 0.31 eV too low (28%), and its 0/−1 levels 0.13 eV too high (12%). On SiC those of a C adatom over a second-layer C, which may not be the measured centre, were 2.01 eV too high (62%). Against 46 measured levels of main-group defects in bulk crystals, placed in the middle of such stacks' channels, HSE06 gave a value for 43, and was 0.13 eV off on average (7% of the gap). That missed our marks, but beat predicting no change between like cases. Against 24 measured levels of transition metals placed likewise, HSE06 was 0.18 eV off on average (13% of the gap). That passed our check. Against 9 measured levels in insulators, which are less surely assigned, HSE06 gave a value for 7, and was 0.54 eV off on average (8% of the insulator's calculated gap), mostly too low. That missed our marks, but beat predicting no change between like cases. Against 36 measured valence offsets at insulators, HSE06 was 0.73 eV off on average (36% of their size), mostly too low. That missed our marks, but beat predicting no change between like cases. HSE06's isotropic hyperfine couplings were a median of 22% from 9 measured ones. That missed our marks, but beat predicting no change between like cases. A 4×4 k-mesh moved r²SCAN's formation energies of seven defects by up to 0.03 eV (about 1%) in a stack on Si that is 12 Å wide, and a Si vacancy's by 0.18 eV (about 5%) in one of 11 Å. The search for forms had one round unless the method says two, and it can miss a lower one, above all in a glass. After one round, a harder search put some charge over 0.1 eV lower in r²SCAN in 18 of 70 random defects, by 0.55 eV on average (19% of those formation energies) and up to 1.3. After two, a third round did so in 8 of 50 others, by 0.47 eV on average (23% of those formation energies) and up to 1.0. A state with fewer than two unpaired electrons had our DFT code's light search for lower electronic states, and its standard one lowered none of 180 such states. In 139 defects, VASP's r²SCAN levels on the same structures differed by 0.02 eV on average (0.8% of the first layer's HSE06 gap). In 73 cases drawn at random, a wider search from another seed found a passivated form over 0.1 eV lower in r²SCAN for 21, by up to 3.44 eV (74% of its binding energy). In 69 cases, VASP's r²SCAN binding energy on the same structures differed by 0.03 eV on average (0.5%).", "notes": ["The lone interstitial: In HSE06's charge −1 it brings the new bond Si171–F237.", "Bare: Other charges were tried only in r²SCAN, which gave none that HSE06 took up. This cell can't show a shallow level.", "Bare: The defect may have further levels in its own layer's wider gap, since a charge whose orbital lies in the bands of Si can't be kept on it here.", "With the passivant: No other charge was run, as no form had an orbital at the defect that could take one in that range. This cell can't show a shallow level.", "With the passivant: The defect may have further levels in its own layer's wider gap, since a charge whose orbital lies in the bands of Si can't be kept on it here."], "conventions": "Edges, levels and orbitals count from each functional's own valence edge of Si, where that layer comes nearest to the bare defect, though a lone interstitial inside that layer counts from the edge at its own place. A built-in field makes that edge vary with depth, which moves any energy that changes the charge. A binding energy is what it takes to remove the passivant, and a reaction energy is negative where passivation gives energy off. An energy at an edge or at mid-gap has the Fermi level there in Si, and each defect in its lowest held charge. Atoms keep their numbers in the clean stack, added ones follow those, and z runs across the layers. Each near atom is at its periodic image nearest the defect, so a bond may cross the cell's edge. An IAO charge is an atom's charge in our DFT code's intrinsic atomic orbitals.", "band_edges_eV": {"HSE06": {"Si": {"valence": 0.0, "conduction": 1.13}, "amorphous Si₄O₅N₂": {"valence": -2.45, "conduction": 3.56}}, "HISS": {"Si": {"valence": 0.0, "conduction": 1.41}, "amorphous Si₄O₅N₂": {"valence": -2.77, "conduction": 4.09}}, "TASK": {"Si": {"valence": 0.0, "conduction": 1.0}, "amorphous Si₄O₅N₂": {"valence": -2.33, "conduction": 4.29}}, "r²SCAN": {"Si": {"valence": 0.0, "conduction": 0.76}, "amorphous Si₄O₅N₂": {"valence": -2.05, "conduction": 2.99}}, "G₀W₀ from HSE06, in the bulk crystal, on HSE06's scale, with no like correction to the defect's levels": {"known_error": "G₀W₀'s edges aren't shown to be better than the hybrids'. It has no vertex terms or vibrations, its gap of Si is 1.41 eV, or 26% over the 1.12 measured at room temperature, and a start from r²SCAN made seven crystals' gaps 6 to 15% narrower.", "Si": {"valence": -0.55, "conduction": 0.86}}}, "binding_energy_eV": {"against 2 free F atoms": {"with both in charge 0": {"HSE06": 9.89, "HISS": 10.21, "r²SCAN": 10.36}, "at the valence edge": {"HSE06": 9.89, "HISS": 10.21, "r²SCAN": 10.36}, "at mid-gap": {"HSE06": 9.89, "HISS": 10.21, "r²SCAN": 10.36}, "at the conduction edge": {"HSE06": 9.89, "HISS": 10.21, "r²SCAN": 10.36}}, "against 2 separate atoms of interstitial F, as found at one place 4.7 Å into the amorphous Si₄O₅N₂": {"at the valence edge, where HSE06 gives that the charge −1": {"HSE06": 4.04, "r²SCAN": 3.33}, "at mid-gap, where HSE06 gives that the charge −1": {"HSE06": 2.91, "r²SCAN": 2.57}, "at the conduction edge, where HSE06 gives that the charge −1": {"HSE06": 1.79, "r²SCAN": 1.82}}}, "reaction_energy_at_mid-gap_eV": {"exchanging atoms with F₂ molecules": {"HSE06": -8.34, "HISS": -8.91, "r²SCAN": -8.65}, "from 2 HF, giving off H₂": {"HSE06": -2.53, "HISS": -2.83, "r²SCAN": -3.01}}, "effect on the gap of Si": {"bare, it is neutral across the gap; with the passivant, it is neutral across the gap": ["HSE06", "HISS", "r²SCAN"]}, "lowest_held_charges_as_the_Fermi_level_rises_through_that_gap": {"bare": {"HSE06": ["0"], "HISS": ["0"], "TASK": ["0"], "r²SCAN": ["0"]}, "passivated": {"HSE06": ["0"], "HISS": ["0"], "r²SCAN": ["0"]}}, "charge_transition_levels_eV": {"bare": "No deep level was found.", "passivated": "No deep level was found."}, "agreement_of_the_functionals": {"spread_of_the_binding_energy_at_mid-gap": "0.47 eV, or 5% of HSE06's binding energy", "all_give_the_reaction_with_the_elements_one_sign": true, "all_give_one_effect_on_the_gap": true}, "bare_at_mid-gap_in_HSE06": [{"charge": "0", "net_spin_moment_mu_B": 0, "atoms": [{"atom": "Si178", "bonds_angstrom": {"N128": 1.719, "N136": 1.724, "N131": 1.733, "Si176": 2.43}, "bond_angles_degrees": [90.7, 104.0, 104.8, 109.3, 110.6, 133.8], "iao_charge": 1.08, "iao_charge_in_the_clean_stack": 1.58}, {"atom": "Si176", "bonds_angstrom": {"O191": 1.684, "O206": 1.694, "N135": 1.751, "Si178": 2.43}, "bond_angles_degrees": [90.7, 110.2, 110.3, 110.6, 111.8, 121.2], "iao_charge": 1.3, "iao_charge_in_the_clean_stack": 1.74}], "distances_across_the_defect_angstrom": {"Si178–Si176": 2.43}, "new_bonds_angstrom": {"Si176–Si178": 2.43}, "largest_move_of_a_host_atom_angstrom": {"within 5 Å": 0.45, "beyond": 0.12}, "included_correction_for_periodic_images_eV": 0.0}], "passivated_in_HSE06": [{"charge": "0", "net_spin_moment_mu_B": 0, "atoms": [{"atom": "F237", "bonds_angstrom": {"Si176": 1.604}, "iao_charge": -0.55}, {"atom": "F238", "bonds_angstrom": {"Si178": 1.604}, "iao_charge": -0.51}, {"atom": "Si178", "bonds_angstrom": {"F238": 1.604, "N128": 1.671, "N136": 1.677, "N131": 1.698}, "bond_angles_degrees": [94.1, 108.5, 108.8, 108.9, 114.6, 121.5], "iao_charge": 1.62, "iao_charge_in_the_clean_stack": 1.58}, {"atom": "Si176", "bonds_angstrom": {"F237": 1.604, "O191": 1.651, "O206": 1.652, "N135": 1.765}, "bond_angles_degrees": [94.7, 97.7, 107.8, 113.1, 113.6, 124.7], "iao_charge": 1.79, "iao_charge_in_the_clean_stack": 1.74}], "distances_across_the_defect_angstrom": {"Si178–Si176": 3.63}, "new_bonds_angstrom": {"Si176–F237": 1.6, "Si178–F238": 1.6}, "largest_move_of_a_host_atom_angstrom": {"within 5 Å": 0.6, "beyond": 0.11}, "included_correction_for_periodic_images_eV": 0.0, "near_atoms_angstrom": {"Si176": [0.52, 0.22, 0.84], "F238": [-0.92, -0.3, -0.98], "O191": [0.92, -1.32, 0.4], "O206": [0.89, 1.58, -0.03], "N135": [-1.04, 0.33, 1.67], "F237": [1.67, 0.45, 1.93], "Si178": [-2.27, 0.41, -1.49], "Si180": [1.59, -2.55, -0.46], "Si179": [-2.78, 0.1, 1.34], "O222": [1.7, -1.9, -1.94], "N128": [-3.39, 0.36, -0.25], "N131": [-2.08, 2.02, -1.99], "Si173": [-0.94, 0.57, 3.4], "O202": [-1.73, -3.1, 0.48], "O224": [1.09, 2.44, -2.39], "H144": [1.19, -0.32, 3.42], "Si109": [1.39, -1.19, -3.4], "N136": [-2.63, -0.15, -3.03], "N143": [0.43, -0.2, 4.08], "Si116": [-2.37, 1.5, -3.65], "O194": [2.89, 2.48, 3.96]}}], "higher_forms_with_the_passivant": {"charge 0": {"r²SCAN": [{"eV_higher": 0.56, "net_spin_moment_mu_B": 0, "new_bonds_angstrom": {"Si176–F237": 1.6, "Si178–F238": 1.62}}, {"eV_higher": 1.88, "net_spin_moment_mu_B": 0, "new_bonds_angstrom": {"Si171–O206": 1.79, "Si176–F237": 1.56, "Si176–F238": 1.74, "Si178–F238": 1.79}, "broken_bonds_angstrom": {"Si176–O206": 3.39}}]}}, "run_times": ["r²SCAN relaxation in our DFT code, 21 runs (235 to 237 atoms): 57 to 553 s each on 16 vCPUs (AMD EPYC, AMD EPYC 9755, AMD EPYC 9R45, Intel Xeon, Intel Xeon 6975P-C).", "search of the defect's forms with the learned potential PET-MAD, 6 runs (235 to 237 atoms): 262 to 495 s each on 16 vCPUs (AMD EPYC, Intel Xeon).", "r²SCAN single point with a search for lower states in our DFT code, 3 runs (235 to 237 atoms): 93 to 322 s each on 16 vCPUs (AMD EPYC, Intel Xeon).", "r²SCAN rough single points on the proposed forms in our DFT code, 12 runs (235 to 237 atoms): 49 to 231 s each on 16 vCPUs (AMD EPYC, AMD EPYC 9R45, Intel Xeon, Intel Xeon 6975P-C).", "relaxations with a learned potential, and not DFT, 6 runs (235 to 237 atoms): 4 to 15 s each on one shared H100.", "HSE06 relaxation in our DFT code, 3 runs (235 to 237 atoms): 245 to 339 s each on 16 vCPUs (AMD EPYC, AMD EPYC 9755).", "HSE06 single point with a search for lower states in our DFT code (236 atoms): 29 s on one H200.", "HSE06 single point with a search for lower states in our DFT code, 2 runs (235 to 237 atoms): 755 to 1,132 s each on 32 vCPUs (AMD EPYC 9755, Intel Xeon).", "HISS single point with a search for lower states in our DFT code (235 atoms): 775 s on 32 vCPUs (AMD EPYC 9755).", "HISS single point with a search for lower states in our DFT code (236 atoms): 48 s on one H200.", "TASK single point with a search for lower states in our DFT code, 2 runs (235 to 236 atoms): 90 to 252 s each on 16 vCPUs (AMD EPYC, AMD EPYC 9755).", "r²SCAN relaxation in our DFT code, 8 runs (237 atoms): 11 to 17 s each on one H100.", "r²SCAN single point with a search for lower states in our DFT code (237 atoms): 13 s on one H100.", "HSE06 relaxation in our DFT code (237 atoms): 15 s on one H100.", "HSE06 single point with a search for lower states in our DFT code (237 atoms): 30 s on one H100.", "HISS single point with a search for lower states in our DFT code (237 atoms): 53 s on one H100."]}